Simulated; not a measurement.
{"formula": "YAgBi2", "space_group": "P4/nmm", "property": "orbital make-up of the electronic states", "method": {"name": "r²SCAN+rVV10, with Löwdin's projections of the states", "program": "our DFT code", "known_error": "In our tests on 61 crystals, our DFT code and VASP agreed within 0.05 eV on a centre and 1 point on a share nine times in ten, but another choice of orbitals often changes a share by 10 to 60% of itself, and typically moves a centre by 0.1 eV, or by 0.3 for an early metal's d and 0.7 for a metal's p."}, "notes": ["Our DFT code projects the states on free atoms' orbitals, made orthogonal by Löwdin's method, and our own script averages over energy, so counts and shares are approximate.", "A shell's centre is the mean energy of the middle 80% of its filled states, over all its element's atoms, and its marks are the means around their 10% and 90% points. Its count includes its share of the bonds, so a formally empty shell has one too.", "Energies are from the Fermi level, and states are counted down to −12 eV, or −17 for Y 4d, Bi 6s and Bi 6p. A shell may have gaps between its marks, so its centre is a mean and needn't be a level. Weight in a distant band can pull a mark far out, and the centre too.", "Densities of states are of both spins, and are converged to about 5%, except beside narrow peaks and in dips. Those at the Fermi level are averaged over about 0.1 eV, so beside a steep edge they take in its tail.", "The rest of the states lies in shells that aren't named, such as most elements' outer s, or in no orbital, as between the atoms. Most metals' empty p shells aren't projected on, so their neighbours' counts and shares take in part of that weight.", "The d shell of Y is wide enough to take in part of the neighbours' states, so its weight in the filled states and at the Fermi level can be too high.", "These states are calculated without spin–orbit coupling, which would split Bi 6p."], "values": {"filled_shells": {"Y 4d": {"electrons_per_atom": 2.1, "centre_eV": -2.41, "lower_mark_eV": null, "upper_mark_eV": -0.6}, "Ag 4d": {"electrons_per_atom": 9.8, "centre_eV": -4.98, "lower_mark_eV": -5.6, "upper_mark_eV": -3.8}, "Bi 6s": {"electrons_per_atom": 1.7, "centre_eV": -11.13, "lower_mark_eV": -12.5, "upper_mark_eV": -6.6}, "Bi 6p": {"electrons_per_atom": 3.6, "centre_eV": -2.85, "lower_mark_eV": -5.8, "upper_mark_eV": -0.7}}, "states_at_the_fermi_level_per_eV_per_atom": 0.36, "mean_states_per_eV_per_atom_in_ranges_from_the_fermi_level": {"−1.5 to 0 eV": 0.46, "−0.3 to 0 eV": 0.31, "0 to 0.3 eV": 0.24, "0 to 1.5 eV": 0.29}, "shares_at_the_fermi_level_percent": {"Bi 6p": 64, "Y 4d": 22, "Ag 4d": 4, "Bi 6s": 4, "the rest": 7}, "states_at_the_fermi_level_per_eV_per_atom_of_its_element": {"Y 4d": 0.32, "Ag 4d": 0.054, "Bi 6s": 0.026, "Bi 6p": 0.46}}, "structure": {"origin_choice": 2, "cell": {"a": 4.46, "c": 10.436}, "sites": [["Y", "2c", 0.25, 0.25, 0.2556], ["Ag", "2a", 0.75, 0.25, 0], ["Bi", "2b", 0.75, 0.25, 0.5], ["Bi", "2c", 0.25, 0.25, 0.8135]], "relaxed_in": "r²SCAN+rVV10", "starting_structure": "a calculated one, made by putting other elements into a structure from the Materials Project or the Crystallography Open Database and relaxing it with the learned potential PET-OMat"}, "ground_state": {"method": "r²SCAN+rVV10", "program": "our DFT code", "energy_above_hull_meV_per_atom": 36, "magnetic_order": "none"}, "notes_on_the_results": {"notes": ["Part of Y 4d lies far down, among the s bands, which pull its lower mark down to −8.4 eV, so that isn't given as a value.", "Within 1.5 eV of the Fermi level the density of states, per eV and atom and averaged over about 0.1 eV, is highest (0.80) at the upper end of that range. Within 1.5 eV of the Fermi level it is lowest (0.13) at +0.45 eV.", "The remaining notes are on the crystal's structure and ground state.", "Spin–orbit coupling takes the ground state's density of states at the Fermi level from 0.36 to 0.28 per eV per atom."]}, "run_times": {"this_property": ["Our DFT code, r²SCAN+rVV10 single point with density of states (8 atoms, 256 k-points, 1,575-point k-mesh for the density of states): 20 s on 16 vCPUs (AMD EPYC)."]}}